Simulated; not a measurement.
{"formula": "C18H10Cl2", "space_group": "P-1", "property": "electric field gradients and quadrupole couplings", "method": {"name": "r²SCAN+rVV10", "program": "dft", "known_error": "In our tests on 74 crystals, 83 quadrupole couplings of various elements lay typically 10% from the measured ones, and within 25% four times in five, though small ones can be far off."}, "notes": ["The gradients are for atoms at rest. Vzz is the tensor's principal value of largest size. A coupling is the size of eQVzz/h, for the isotope's tabulated quadrupole moment Q (Stone, IAEA, INDC(NDS)-0833, 2021). A site's number counts its element's sites in the structure's order.", "Our tests had no ²H. Where water or a CH₃, NH₃ or NH₄ group turns, a measured coupling is an average, and can be far smaller."], "caution": "Some of these results are doubtful; see the notes after them.", "structure": {"cell": {"a": 3.744, "b": 8.532, "c": 19.416, "alpha": 92.75, "beta": 91.16, "gamma": 99.72}, "sites": [["C", "2i", -0.0083, 0.4952, 0.404], ["C", "2i", 0.0286, 0.4349, 0.021], ["C", "2i", 0.0365, 0.4487, 0.5271], ["C", "2i", 0.0853, 0.3477, 0.3859], ["C", "2i", 0.0993, 0.722, 0.0034], ["C", "2i", 0.1187, 0.2908, 0.3167], ["C", "2i", 0.1302, 0.3002, 0.5094], ["C", "2i", 0.1546, 0.2481, 0.4411], ["C", "2i", 0.2114, 0.474, 0.0854], ["C", "2i", 0.2145, 0.1456, 0.3027], ["C", "2i", 0.2496, 0.0967, 0.4237], ["C", "2i", 0.2787, 0.7567, 0.0669], ["C", "2i", 0.2799, 0.0465, 0.3567], ["C", "2i", 0.337, 0.6298, 0.1102], ["C", "2i", 0.3606, 0.1742, 0.804], ["C", "2i", 0.4111, 0.9167, 0.0907], ["C", "2i", 0.4112, 0.0494, 0.847], ["C", "2i", 0.4816, 0.3295, 0.8246], ["H", "2i", 0.0594, 0.8191, 0.9718], ["H", "2i", 0.0676, 0.3648, 0.2751], ["H", "2i", 0.1875, 0.2241, 0.5498], ["H", "2i", 0.2205, 0.1451, 0.7544], ["H", "2i", 0.2416, 0.1045, 0.2497], ["H", "2i", 0.2975, 0.022, 0.4653], ["H", "2i", 0.3063, 0.927, 0.8302], ["H", "2i", 0.3555, 0.9314, 0.3443], ["H", "2i", 0.3662, 1.0117, 0.058], ["H", "2i", 0.4395, 0.424, 0.7917], ["Cl", "2i", 0.0929, 0.383, 0.6614], ["Cl", "2i", 0.2863, 0.3193, 0.1358]], "relaxed_in": "r²SCAN+rVV10", "starting_structure": "a measured one from the Crystallography Open Database"}, "values": {"sites": {"C1": {"Vzz_1e21_V_per_m2": 3.23, "asymmetry": 0.98}, "C2": {"Vzz_1e21_V_per_m2": 2.13, "asymmetry": 0.48}, "C3": {"Vzz_1e21_V_per_m2": 2.15, "asymmetry": 0.48}, "C4": {"Vzz_1e21_V_per_m2": 2.33, "asymmetry": 0.24}, "C5": {"Vzz_1e21_V_per_m2": 2.5, "asymmetry": 0.16}, "C6": {"Vzz_1e21_V_per_m2": 2.81, "asymmetry": 0.39}, "C7": {"Vzz_1e21_V_per_m2": 2.5, "asymmetry": 0.14}, "C8": {"Vzz_1e21_V_per_m2": 2.81, "asymmetry": 0.31}, "C9": {"Vzz_1e21_V_per_m2": 3.27, "asymmetry": 0.94}, "C10": {"Vzz_1e21_V_per_m2": 2.96, "asymmetry": 0.25}, "C11": {"Vzz_1e21_V_per_m2": 2.67, "asymmetry": 0.44}, "C12": {"Vzz_1e21_V_per_m2": 2.81, "asymmetry": 0.31}, "C13": {"Vzz_1e21_V_per_m2": 3.01, "asymmetry": 0.22}, "C14": {"Vzz_1e21_V_per_m2": 2.35, "asymmetry": 0.23}, "C15": {"Vzz_1e21_V_per_m2": 2.98, "asymmetry": 0.24}, "C16": {"Vzz_1e21_V_per_m2": 2.72, "asymmetry": 0.41}, "C17": {"Vzz_1e21_V_per_m2": 2.98, "asymmetry": 0.23}, "C18": {"Vzz_1e21_V_per_m2": 2.8, "asymmetry": 0.39}, "H1": {"Vzz_1e21_V_per_m2": 2.88, "asymmetry": 0.08, "isotope": "2H", "quadrupole_coupling_size_MHz": 0.199, "highest_NQR_line_MHz": 0.153}, "H2": {"Vzz_1e21_V_per_m2": 2.88, "asymmetry": 0.07, "isotope": "2H", "quadrupole_coupling_size_MHz": 0.199, "highest_NQR_line_MHz": 0.153}, "H3": {"Vzz_1e21_V_per_m2": 2.86, "asymmetry": 0.08, "isotope": "2H", "quadrupole_coupling_size_MHz": 0.197, "highest_NQR_line_MHz": 0.152}, "H4": {"Vzz_1e21_V_per_m2": 2.88, "asymmetry": 0.07, "isotope": "2H", "quadrupole_coupling_size_MHz": 0.199, "highest_NQR_line_MHz": 0.153}, "H5": {"Vzz_1e21_V_per_m2": 2.88, "asymmetry": 0.06, "isotope": "2H", "quadrupole_coupling_size_MHz": 0.199, "highest_NQR_line_MHz": 0.152}, "H6": {"Vzz_1e21_V_per_m2": 2.89, "asymmetry": 0.06, "isotope": "2H", "quadrupole_coupling_size_MHz": 0.2, "highest_NQR_line_MHz": 0.153}, "H7": {"Vzz_1e21_V_per_m2": 2.86, "asymmetry": 0.05, "isotope": "2H", "quadrupole_coupling_size_MHz": 0.198, "highest_NQR_line_MHz": 0.151}, "H8": {"Vzz_1e21_V_per_m2": 2.87, "asymmetry": 0.06, "isotope": "2H", "quadrupole_coupling_size_MHz": 0.198, "highest_NQR_line_MHz": 0.152}, "H9": {"Vzz_1e21_V_per_m2": 2.87, "asymmetry": 0.06, "isotope": "2H", "quadrupole_coupling_size_MHz": 0.198, "highest_NQR_line_MHz": 0.152}, "H10": {"Vzz_1e21_V_per_m2": 2.87, "asymmetry": 0.07, "isotope": "2H", "quadrupole_coupling_size_MHz": 0.198, "highest_NQR_line_MHz": 0.152}, "Cl1": {"Vzz_1e21_V_per_m2": 34.6, "asymmetry": 0.15, "Vzz_axis": "towards a neighbouring C", "isotope": "35Cl", "quadrupole_coupling_size_MHz": 68.3, "highest_NQR_line_MHz": 34.3}, "Cl2": {"Vzz_1e21_V_per_m2": 34.5, "asymmetry": 0.15, "Vzz_axis": "towards a neighbouring C", "isotope": "35Cl", "quadrupole_coupling_size_MHz": 68.1, "highest_NQR_line_MHz": 34.2}}}, "ground_state": {"method": "r²SCAN+rVV10", "program": "dft", "energy_above_hull_meV_per_atom": 172, "magnetic_order": "none"}, "notes_on_the_results": {"notes": ["By Löwdin's projections, Cl1's p orbital along the axis of Vzz holds 1.28 electrons, and the two across it 1.93 each on average; Cl2's p orbital along the axis of Vzz holds 1.28 electrons, and the two across it 1.93 each on average. These counts move charge from anions to cations, so they compare only between sites with like neighbours, and to about 0.03 electron. In our tests such counts followed large changes of a gradient, but not always those of about 10%.", "Where the asymmetry is near 1, Vzz's sign and axis say little.", "The remaining notes are on the crystal's structure and ground state.", "Its volume ends 6% smaller than in the measured structure from which it began. The calculation leaves out thermal and zero-point expansion.", "In our tests on crystals of molecules, so narrow a gap in r²SCAN+rVV10 was typically 25 to 40% narrower than HSE06's, which may itself be too narrow."]}, "run_times": {"this_property": ["r²SCAN+rVV10 single point with electric field gradients (60 atoms, 72 k-points): 22 s on 16 vCPUs (AMD EPYC).", "r²SCAN+rVV10 single point (60 atoms, 72 k-points): 63 s on 16 vCPUs (Intel Xeon).", "Together these used 23 vCPU-minutes."]}}